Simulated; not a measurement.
{"formula": "BaCaIrGa", "space_group": "R3m", "property": "plasma frequency and Fermi velocity", "method": {"name": "r²SCAN+rVV10", "program": "The DFT code and BoltzTraP2 26.3.1", "known_error": "In our tests on 28 metals, its plasma frequencies missed the measured ones by 13% in the median and were mostly too high, most of all in the magnets Fe and FeSn, at 1.7 and 2.6 times the measured."}, "notes": ["BoltzTraP2 interpolated the bands from 1248 irreducible k-points. The sums over the Fermi surface are at 300 K, without spin–orbit coupling. The plasma frequency is Drude's, unscreened. All electrons are taken to have one mean free path λ, which isn't calculated. Correlations that make electrons heavier are left out."], "caution": "The crystal's structure or ground state is in some doubt; see the notes after the results.", "values": {"plasma_frequency_eV": 2.26, "rms_fermi_velocity_1e5_m_per_s": 3.21, "resistivity_times_mean_free_path_1e-16_ohm_m2": 34.3, "lowest_plasma_frequency_eV": 2.21, "highest_plasma_frequency_eV": 2.28, "resistivity_times_mean_free_path_along_best_axis_1e-16_ohm_m2": 33.4, "resistivity_times_mean_free_path_along_worst_axis_1e-16_ohm_m2": 36.2}, "structure": {"cell": {"a": 4.308, "c": 23.859}, "sites": [["Ba", "3a", 0, 0, 0], ["Ca", "3a", 0, 0, 0.169], ["Ir", "3a", 0, 0, 0.7595], ["Ga", "3a", 0, 0, 0.4278]], "relaxed_in": "r²SCAN+rVV10", "starting_structure": "a calculated one from the Alexandria database"}, "ground_state": {"method": "r²SCAN+rVV10", "program": "dft", "energy_above_hull_meV_per_atom": 61, "magnetic_order": "none"}, "notes_on_the_results": {"notes": ["The plasma frequency is 2.28 eV in the ab plane and 2.21 along c, with a root mean square of 2.26. On their own k-mesh, these sums have 0.60 states per eV and atom at the Fermi level.", "The resistivity times λ is 33.4 × 10⁻¹⁶ Ω m² in the ab plane and 36.2 along c, with a harmonic mean of 34.3.", "The remaining notes are on the crystal's structure and ground state.", "Spin–orbit coupling takes the ground state's density of states at the Fermi level from 0.60 to 0.45 per eV per atom. So large a change may come from a sharp peak, and is then unreliable."]}, "run_times": {"this_property": ["r²SCAN+rVV10 single point with band energies, 2 runs (4 atoms, 392 k-points): 12 s (bands at 66 k-points) and 23 s (bands at 169 k-points) on 4 vCPUs (AMD EPYC).", "r²SCAN+rVV10 single point with band energies, 5 runs (4 atoms, 392 k-points): from 9 s (bands at 438 k-points) to 23 s (bands at 1,248 k-points) on 16 vCPUs (AMD EPYC), summing to 62 s.", "BoltzTraP2, band interpolation and Boltzmann transport, 4 runs (4 atoms, 3 bands): from 5 s (438 irreducible k-points) to 16 s (1,248 irreducible k-points) on 4 vCPUs (Intel Xeon), summing to 34 s.", "Together these used 21 vCPU-minutes."]}}